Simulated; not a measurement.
{"formula": "C6H12FeN8O8", "space_group": "P-1", "property": "Bader charges", "method": {"name": "r²SCAN+rVV10, with Bader's analysis of the density", "program": "our DFT code", "known_error": "In our tests on over 100 crystals, our DFT code's and VASP's mean charges of an element differed by 0.01 e in the median, and by about 0.3 e at most, in perchlorates, where our DFT code's match a calculation with all the electrons."}, "notes": ["Sites are numbered by element in the order of the structure's list, and are given only where an element's atoms differ by 0.05 e or more.", "A Bader charge is not an oxidation state: in a salt it's usually smaller, and in an alloy it also counts how the atoms share the space.", "Our own script averages the atoms' charges, and gives any maximum of the density on a bond between two like atoms of a non-metal or metalloid to those atoms.", "The remaining notes are on the crystal's structure and ground state.", "The gap in r²SCAN+rVV10 is typically 20 to 30% too narrow, by our tests."], "caution": "The crystal's structure or ground state is in some doubt; see the notes after the results.", "values": {"mean_charges_e": {"Fe": 1.43, "C": 0.93, "O": -0.89, "N": -0.69, "H": 0.47}, "charges_of_unlike_sites_e": {"C1": 0.55, "C2": 0.53, "C3": 1.71, "O1": -0.56, "O2": -1.22, "O3": -0.53, "O4": -1.24, "N1": -1.27, "N2": -1.37, "N3": -0.78, "N4": 0.67, "H1": 0.14, "H2": 0.13, "H3": 0.66, "H4": 0.62, "H5": 0.63, "H6": 0.63}, "mean_basin_volumes_Å3": {"Fe": 7.7, "C": 8.9, "O": 16.4, "N": 12.3, "H": 2.9}}, "structure": {"cell": {"a": 6.52, "b": 6.706, "c": 8.409, "alpha": 109.97, "beta": 89.68, "gamma": 107.39}, "sites": [["Fe", "1a", 0, 0, 0], ["C", "2i", 0.1384, 0.6901, 0.1041], ["C", "2i", 0.1464, 0.4863, 0.1027], ["C", "2i", 0.1182, 0.2045, 0.3826], ["O", "2i", 0.3194, 0.6101, 0.5243], ["O", "2i", 0.3126, 0.0683, 0.9848], ["O", "2i", 0.3615, 0.5623, 0.7654], ["O", "2i", 0.4199, 0.068, 0.6873], ["N", "2i", 0.0072, 0.2929, -0.0015], ["N", "2i", 0.0575, 0.1221, 0.2381], ["N", "2i", 0.1782, 0.2709, 0.5456], ["N", "2i", 0.2906, 0.4911, 0.6139], ["H", "2i", 0.2532, 0.8417, 0.189], ["H", "2i", 0.266, 0.4804, 0.188], ["H", "2i", 0.3584, 0.0798, 0.8732], ["H", "2i", 0.3258, 0.1246, 0.6366], ["H", "2i", 0.3837, 0.9087, 0.6206], ["H", "2i", 0.4157, 0.1856, 0.0767]], "relaxed_in": "r²SCAN+rVV10", "starting_structure": "a measured one from the Crystallography Open Database"}, "ground_state": {"method": "r²SCAN+rVV10", "program": "our DFT code", "energy_above_hull_meV_per_atom": 387, "magnetic_order": "none"}, "notes_on_the_results": {"notes": ["The remaining notes are on the crystal's structure and ground state.", "Its volume ends 12% smaller and its cell's b ends 7% shorter than in the measured structure from which it began. The calculation leaves out thermal and zero-point expansion.", "An atom of Fe has a shortest bond of 1.88 Å, against 2.08 in the starting structure. So it may have ended in a lower spin state than the real crystal's, and then the structure, moments and gap aren't the real one's."]}, "run_times": {"this_property": ["Our DFT code, r²SCAN+rVV10 single point with Bader charges (35 atoms, 120 k-points): 25 s on 16 vCPUs (AMD EPYC)."]}}